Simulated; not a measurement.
{"series": "Responses to fields and strains: Wurtzites with 6 La on cation sites, in a cell of 48 formula units, stress-free", "what_changes": "the host", "about": "These values are gathered from the members' own records, and the series may have further members that aren't given here. A pair of members is compared in the methods that have both. The methods disagree on it if two put it in opposite orders, each by more than any stated margin, and it's otherwise too close to tell if one is within that margin. Signs are counted likewise. A percentage is null where the mean size is within the margin. Agreement between methods doesn't show that they're right.", "quantities": [{"quantity": "the wurtzite phase's static permittivity along c", "methods_and_checks": [{"for": ["Al0.75Sc0.25N", "Al0.67Sc0.33N", "Al0.83Sc0.17N"], "about": "DFT, for one domain at 0 K, from structures that the learned potential PET-MAD proposed. Each functional has its own relaxations. Against measurements, the static permittivity of stress-free cells in r²SCAN+rVV10 had errors of −35 to +15% (9 values) in AlN and its alloys."}, {"for": ["Ga0.75Sc0.25N"], "about": "DFT, for one domain at 0 K, from structures that the learned potential PET-MAD proposed. Each functional has its own relaxations. Against measurements, the static permittivity of stress-free cells in r²SCAN+rVV10 had errors of +0 to +1% (2 values) in GaN."}], "members": [{"member": "Al0.75Sc0.25N", "r²SCAN+rVV10": 15.63, "r²SCAN": 15.7, "PBEsol": 16.69, "LDA": 16.46, "HSE06": 15.29}, {"member": "Al0.67Sc0.33N", "r²SCAN+rVV10": 15.83, "r²SCAN": 15.89, "PBEsol": 16.94, "LDA": 16.67, "HSE06": 15.46}, {"member": "Al0.83Sc0.17N", "r²SCAN+rVV10": 14.8, "r²SCAN": 14.88, "PBEsol": 15.69, "LDA": 15.4, "HSE06": 14.46}, {"member": "Ga0.75Sc0.25N", "r²SCAN+rVV10": 16.46, "r²SCAN": 16.45, "PBEsol": 17.52, "LDA": 17.17, "HSE06": 15.65}], "agreement": {"margin": 0.05, "all methods": {"on_each_member's_sign": {"agree": 4, "disagree": 0}, "on_each_pair's_order": {"agree": 6, "disagree": 0}}, "r²SCAN against r²SCAN+rVV10": {"on_each_member's_sign": {"agree": 4, "disagree": 0}, "on_each_pair's_order": {"agree": 6, "disagree": 0}, "mean_difference": 0.05, "mean_absolute_difference_as_percent_of_the_mean_size": 0.4, "mean_absolute_difference_in_changes_between_members_as_percent_of_their_mean_size": 5.4}, "PBEsol against r²SCAN+rVV10": {"on_each_member's_sign": {"agree": 4, "disagree": 0}, "on_each_pair's_order": {"agree": 6, "disagree": 0}, "mean_difference": 1.03, "mean_absolute_difference_as_percent_of_the_mean_size": 6.6, "mean_absolute_difference_in_changes_between_members_as_percent_of_their_mean_size": 12.7}, "LDA against r²SCAN+rVV10": {"on_each_member's_sign": {"agree": 4, "disagree": 0}, "on_each_pair's_order": {"agree": 6, "disagree": 0}, "mean_difference": 0.745, "mean_absolute_difference_as_percent_of_the_mean_size": 4.8, "mean_absolute_difference_in_changes_between_members_as_percent_of_their_mean_size": 16.2}, "HSE06 against r²SCAN+rVV10": {"on_each_member's_sign": {"agree": 4, "disagree": 0}, "on_each_pair's_order": {"agree": 6, "disagree": 0}, "mean_difference": -0.465, "mean_absolute_difference_as_percent_of_the_mean_size": 3.0, "mean_absolute_difference_in_changes_between_members_as_percent_of_their_mean_size": 27.8}}}, {"quantity": "the wurtzite phase's e33, in C/m²", "methods_and_checks": [{"for": ["Al0.75Sc0.25N", "Al0.67Sc0.33N", "Al0.83Sc0.17N"], "about": "DFT, for one domain at 0 K, from structures that the learned potential PET-MAD proposed. Each functional has its own relaxations. Against measurements, the constants e of stress-free cells in r²SCAN+rVV10 had errors of −13 to +24% (14 values) in AlN and its alloys."}, {"for": ["Ga0.75Sc0.25N"], "about": "DFT, for one domain at 0 K, from structures that the learned potential PET-MAD proposed. Each functional has its own relaxations. This quantity wasn't checked against measurements in GaN."}], "members": [{"member": "Al0.75Sc0.25N", "r²SCAN+rVV10": 2.2, "r²SCAN": 2.14, "PBEsol": 2.36, "LDA": 2.48, "HSE06": 2.21}, {"member": "Al0.67Sc0.33N", "r²SCAN+rVV10": 2.2, "r²SCAN": 2.11, "PBEsol": 2.35, "LDA": 2.46, "HSE06": 2.19}, {"member": "Al0.83Sc0.17N", "r²SCAN+rVV10": 2.08, "r²SCAN": 2.03, "PBEsol": 2.19, "LDA": 2.28, "HSE06": 2.08}, {"member": "Ga0.75Sc0.25N", "r²SCAN+rVV10": 1.91, "r²SCAN": 1.78, "PBEsol": 1.96, "LDA": 2.08, "HSE06": 1.79}], "agreement": {"margin": 0.015, "all methods": {"on_each_member's_sign": {"agree": 4, "disagree": 0}, "on_each_pair's_order": {"agree": 5, "disagree": 0, "too_close_to_tell": 1}}, "r²SCAN against r²SCAN+rVV10": {"on_each_member's_sign": {"agree": 4, "disagree": 0}, "on_each_pair's_order": {"agree": 5, "disagree": 0, "too_close_to_tell": 1}, "mean_difference": -0.0825, "mean_absolute_difference_as_percent_of_the_mean_size": 3.9, "mean_absolute_difference_in_changes_between_members_as_percent_of_their_mean_size": 27.3}, "PBEsol against r²SCAN+rVV10": {"on_each_member's_sign": {"agree": 4, "disagree": 0}, "on_each_pair's_order": {"agree": 5, "disagree": 0, "too_close_to_tell": 1}, "mean_difference": 0.117, "mean_absolute_difference_as_percent_of_the_mean_size": 5.6, "mean_absolute_difference_in_changes_between_members_as_percent_of_their_mean_size": 37.4}, "LDA against r²SCAN+rVV10": {"on_each_member's_sign": {"agree": 4, "disagree": 0}, "on_each_pair's_order": {"agree": 5, "disagree": 0, "too_close_to_tell": 1}, "mean_difference": 0.227, "mean_absolute_difference_as_percent_of_the_mean_size": 10.8, "mean_absolute_difference_in_changes_between_members_as_percent_of_their_mean_size": 39.4}, "HSE06 against r²SCAN+rVV10": {"on_each_member's_sign": {"agree": 4, "disagree": 0}, "on_each_pair's_order": {"agree": 5, "disagree": 0, "too_close_to_tell": 1}, "mean_difference": -0.03, "mean_absolute_difference_as_percent_of_the_mean_size": 1.7, "mean_absolute_difference_in_changes_between_members_as_percent_of_their_mean_size": 40.4}}}, {"quantity": "the wurtzite phase's d33 with its plane clamped, in pm/V", "methods_and_checks": [{"for": ["Al0.75Sc0.25N", "Al0.67Sc0.33N", "Al0.83Sc0.17N"], "about": "DFT, for one domain at 0 K, from structures that the learned potential PET-MAD proposed. Each functional has its own relaxations. Against measurements, the constants d of stress-free cells in r²SCAN+rVV10 had errors of −22 to +28% (9 values) in AlN and its alloys."}, {"for": ["Ga0.75Sc0.25N"], "about": "DFT, for one domain at 0 K, from structures that the learned potential PET-MAD proposed. Each functional has its own relaxations. This quantity wasn't checked against measurements in GaN."}], "members": [{"member": "Al0.75Sc0.25N", "r²SCAN+rVV10": 10.05, "r²SCAN": 9.79, "PBEsol": 11.91, "LDA": 12.04, "HSE06": 10.16}, {"member": "Al0.67Sc0.33N", "r²SCAN+rVV10": 10.69, "r²SCAN": 10.22, "PBEsol": 12.57, "LDA": 12.72, "HSE06": 10.64}, {"member": "Al0.83Sc0.17N", "r²SCAN+rVV10": 8.8, "r²SCAN": 8.57, "PBEsol": 10.12, "LDA": 10.19, "HSE06": 8.84}, {"member": "Ga0.75Sc0.25N", "r²SCAN+rVV10": 9.2, "r²SCAN": 8.55, "PBEsol": 10.08, "LDA": 10.24, "HSE06": 8.42}], "agreement": {"margin": 0.05, "all methods": {"on_each_member's_sign": {"agree": 4, "disagree": 0}, "on_each_pair's_order": {"agree": 5, "disagree": 1}}, "r²SCAN against r²SCAN+rVV10": {"on_each_member's_sign": {"agree": 4, "disagree": 0}, "on_each_pair's_order": {"agree": 5, "disagree": 0, "too_close_to_tell": 1}, "mean_difference": -0.402, "mean_absolute_difference_as_percent_of_the_mean_size": 4.2, "mean_absolute_difference_in_changes_between_members_as_percent_of_their_mean_size": 22.5}, "PBEsol against r²SCAN+rVV10": {"on_each_member's_sign": {"agree": 4, "disagree": 0}, "on_each_pair's_order": {"agree": 5, "disagree": 0, "too_close_to_tell": 1}, "mean_difference": 1.48, "mean_absolute_difference_as_percent_of_the_mean_size": 15.3, "mean_absolute_difference_in_changes_between_members_as_percent_of_their_mean_size": 54.3}, "LDA against r²SCAN+rVV10": {"on_each_member's_sign": {"agree": 4, "disagree": 0}, "on_each_pair's_order": {"agree": 5, "disagree": 0, "too_close_to_tell": 1}, "mean_difference": 1.61, "mean_absolute_difference_as_percent_of_the_mean_size": 16.6, "mean_absolute_difference_in_changes_between_members_as_percent_of_their_mean_size": 54.8}, "HSE06 against r²SCAN+rVV10": {"on_each_member's_sign": {"agree": 4, "disagree": 0}, "on_each_pair's_order": {"agree": 5, "disagree": 1}, "mean_difference": -0.17, "mean_absolute_difference_as_percent_of_the_mean_size": 2.5, "mean_absolute_difference_in_changes_between_members_as_percent_of_their_mean_size": 42.3}}}, {"quantity": "the wurtzite phase's thickness coupling kt², in %", "methods_and_checks": [{"for": ["Al0.75Sc0.25N", "Al0.67Sc0.33N", "Al0.83Sc0.17N"], "about": "DFT, for one domain at 0 K, from structures that the learned potential PET-MAD proposed. Each functional has its own relaxations. Against measurements, the coupling of stress-free cells in r²SCAN+rVV10 had errors of −4 to +94% (7 values) in AlN and its alloys."}, {"for": ["Ga0.75Sc0.25N"], "about": "DFT, for one domain at 0 K, from structures that the learned potential PET-MAD proposed. Each functional has its own relaxations. This quantity wasn't checked against measurements in GaN."}], "members": [{"member": "Al0.75Sc0.25N", "r²SCAN+rVV10": 13.8, "r²SCAN": 13.1, "PBEsol": 16.0, "LDA": 17.0, "HSE06": 14.2}, {"member": "Al0.67Sc0.33N", "r²SCAN+rVV10": 14.4, "r²SCAN": 13.3, "PBEsol": 16.5, "LDA": 17.5, "HSE06": 14.6}, {"member": "Al0.83Sc0.17N", "r²SCAN+rVV10": 12.3, "r²SCAN": 11.6, "PBEsol": 13.7, "LDA": 14.6, "HSE06": 12.5}, {"member": "Ga0.75Sc0.25N", "r²SCAN+rVV10": 10.8, "r²SCAN": 9.5, "PBEsol": 11.3, "LDA": 12.3, "HSE06": 9.8}], "agreement": {"margin": 0.15, "all methods": {"on_each_member's_sign": {"agree": 4, "disagree": 0}, "on_each_pair's_order": {"agree": 6, "disagree": 0}}, "r²SCAN against r²SCAN+rVV10": {"on_each_member's_sign": {"agree": 4, "disagree": 0}, "on_each_pair's_order": {"agree": 6, "disagree": 0}, "mean_difference": -0.95, "mean_absolute_difference_as_percent_of_the_mean_size": 7.4, "mean_absolute_difference_in_changes_between_members_as_percent_of_their_mean_size": 17.9}, "PBEsol against r²SCAN+rVV10": {"on_each_member's_sign": {"agree": 4, "disagree": 0}, "on_each_pair's_order": {"agree": 6, "disagree": 0}, "mean_difference": 1.55, "mean_absolute_difference_as_percent_of_the_mean_size": 12.1, "mean_absolute_difference_in_changes_between_members_as_percent_of_their_mean_size": 47.2}, "LDA against r²SCAN+rVV10": {"on_each_member's_sign": {"agree": 4, "disagree": 0}, "on_each_pair's_order": {"agree": 6, "disagree": 0}, "mean_difference": 2.52, "mean_absolute_difference_as_percent_of_the_mean_size": 19.7, "mean_absolute_difference_in_changes_between_members_as_percent_of_their_mean_size": 48.0}, "HSE06 against r²SCAN+rVV10": {"on_each_member's_sign": {"agree": 4, "disagree": 0}, "on_each_pair's_order": {"agree": 6, "disagree": 0}, "mean_difference": -0.05, "mean_absolute_difference_as_percent_of_the_mean_size": 3.5, "mean_absolute_difference_in_changes_between_members_as_percent_of_their_mean_size": 34.1}}}, {"quantity": "the wurtzite phase's C33, in GPa", "methods_and_checks": [{"for": ["Al0.75Sc0.25N", "Al0.67Sc0.33N", "Al0.83Sc0.17N"], "about": "DFT, for one domain at 0 K, from structures that the learned potential PET-MAD proposed. Each functional has its own relaxations. Against measurements, the stiffness of stress-free cells in r²SCAN+rVV10 had errors of −16 to +14% (19 values) in AlN and its alloys."}, {"for": ["Ga0.75Sc0.25N"], "about": "DFT, for one domain at 0 K, from structures that the learned potential PET-MAD proposed. Each functional has its own relaxations. Against measurements, the stiffness of stress-free cells in r²SCAN+rVV10 had errors of −2 to +5% (5 values) in GaN."}], "members": [{"member": "Al0.75Sc0.25N", "r²SCAN+rVV10": 219.0, "r²SCAN": 219.0, "PBEsol": 198.0, "LDA": 206.0, "HSE06": 217.0}, {"member": "Al0.67Sc0.33N", "r²SCAN+rVV10": 206.0, "r²SCAN": 207.0, "PBEsol": 187.0, "LDA": 193.0, "HSE06": 206.0}, {"member": "Al0.83Sc0.17N", "r²SCAN+rVV10": 236.0, "r²SCAN": 236.0, "PBEsol": 216.0, "LDA": 224.0, "HSE06": 235.0}, {"member": "Ga0.75Sc0.25N", "r²SCAN+rVV10": 208.0, "r²SCAN": 209.0, "PBEsol": 194.0, "LDA": 203.0, "HSE06": 212.0}], "agreement": {"margin": 1.5, "all methods": {"on_each_member's_sign": {"agree": 4, "disagree": 0}, "on_each_pair's_order": {"agree": 6, "disagree": 0}}, "r²SCAN against r²SCAN+rVV10": {"on_each_member's_sign": {"agree": 4, "disagree": 0}, "on_each_pair's_order": {"agree": 6, "disagree": 0}, "mean_difference": 0.5, "mean_absolute_difference_as_percent_of_the_mean_size": 0.2, "mean_absolute_difference_in_changes_between_members_as_percent_of_their_mean_size": 4.0}, "PBEsol against r²SCAN+rVV10": {"on_each_member's_sign": {"agree": 4, "disagree": 0}, "on_each_pair's_order": {"agree": 6, "disagree": 0}, "mean_difference": -18.5, "mean_absolute_difference_as_percent_of_the_mean_size": 8.5, "mean_absolute_difference_in_changes_between_members_as_percent_of_their_mean_size": 21.8}, "LDA against r²SCAN+rVV10": {"on_each_member's_sign": {"agree": 4, "disagree": 0}, "on_each_pair's_order": {"agree": 6, "disagree": 0}, "mean_difference": -10.8, "mean_absolute_difference_as_percent_of_the_mean_size": 4.9, "mean_absolute_difference_in_changes_between_members_as_percent_of_their_mean_size": 24.8}, "HSE06 against r²SCAN+rVV10": {"on_each_member's_sign": {"agree": 4, "disagree": 0}, "on_each_pair's_order": {"agree": 6, "disagree": 0}, "mean_difference": 0.25, "mean_absolute_difference_as_percent_of_the_mean_size": 0.8, "mean_absolute_difference_in_changes_between_members_as_percent_of_their_mean_size": 18.8}}}]}